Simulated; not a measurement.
{"material": "amorphous SiO₂/largely crystalline HfO₂ with an oxide layer of 75% Be and 25% Sc", "family": "dipole layers between amorphous silica and largely crystalline hafnia", "design": {"dopant": "Sc", "codopant": "Be", "share": 75}, "added_cations_1e14_per_cm2": {"Be": 5.44, "Sc": 1.81}, "method": "Learned potentials made this structure. NEP89 quenched the two films, and PET-MAD relaxed them, and then, with every mass set to 25 u, melted the middle of the stack at 5000 K, held it at 3200 K for 4.5 ps, cooled it to 1400 K in 9 ps and then to 100 K, and relaxed it. r²SCAN at 500 eV (PAW, Γ point, dipole correction) then relaxed it for up to 12 steps, towards 0.12 eV/Å. Atoms tagged 0 stayed where the potentials put them, and those tagged 2 moved as one body. The undoped stacks' and crystalline oxides' values were calculated beforehand in the DFT code, with the same PAW files. A threshold shift is the vacuum step of a blank, which is the same stack with a layer of HfO₂, less this stack's.", "check_against_measurements": "This method missed its check: for six elements, differences between mean shifts were 0.32 V off, where 0.25 was allowed and predicting no change gives 0.44. That supports a large change's direction, and not its size. The other quantities are unchecked. No measured shift was compared for Be. Measured with Sc alone, in other stacks: −0.05 V for a whole film of its oxide, with fixed charge taken out (Adachi et al., ECS Transactions 11(4), 157, 2007).", "limits": "There is no silicon channel, gate metal or fixed charge, and the layer was put at the interface by hand. The potentials have no explicit long-range electrostatics. PET-MAD's energies favour large dipoles more than r²SCAN's do, so it probably exaggerates differences between layers. The slab's free faces can set its gap. The melt's height is fixed by an assumed volume for each oxide, which the added thickness mostly repeats.", "note": "This is one small glass. Its step scatters from glass to glass by 0.6 to 1.2 V, depending on the layer, so only the mean of many is a prediction. A state's shares are as the DFT code divides it among the atoms, and another division would give other shares.", "zero_of_the_shifts": "The blank only adds HfO₂ to HfO₂, which should shift nothing, yet its vacuum step lies 0.26 ± 0.05 V from that of the stack with no layer, for an unknown cause. So the zero of these shifts is unsure by about that much, and those from the blank were mostly more negative than the measured ones.", "threshold_shift_of_all_cells_V": {"mean": 0.051, "standard_error": 0.065, "cells": 128, "mean_from_the_stack_with_no_layer": 0.316}, "r2SCAN": {"vacuum_step_hafnia_less_silica_eV": -1.727, "slab_gap_eV": 3.575, "highest_filled_state_shares": {"O": 0.93, "Si": 0.05, "Hf": 0.0, "Sc": 0.0, "Be": 0.02}, "lowest_empty_state_shares": {"O": 0.4, "Si": 0.0, "Hf": 0.58, "Sc": 0.01, "Be": 0.0}, "threshold_shift_V": 0.207, "largest_force_left_eV_per_angstrom": 0.075, "dopants": {"Be": {"effective_coordination_number": 3.26, "oxygen_bond_angstrom": 1.569, "share_of_its_oxygens_on_Si": 0.5, "share_of_its_oxygens_on_Hf": 0.67}, "Sc": {"effective_coordination_number": 5.81, "oxygen_bond_angstrom": 2.116, "share_of_its_oxygens_on_Si": 0.62, "share_of_its_oxygens_on_Hf": 0.62}}, "Si_O_Si_bridges": 39, "oxygens_on_one_Si": 18, "O_O_bonds": 0}, "structure_from_the_learned_potentials": {"cell_angstrom": [10.5, 10.5, 28.0], "elements": "O Si O Si O O O Si O O Si Si O O Si Si O Si O Si O O O O O O Si O O Si Si O Si O O O O O O O O O Si O Si Si Si Si O O O O O O O O Si Si O O O O Si Si O O Si O O O O Si O O Hf O Hf O O O O O O O Hf Hf O Hf O O O O O O O O O O O Hf O Hf O O O Hf Hf O Hf O Hf O O O O Hf O O O O O Hf Hf Hf O Hf O Hf O O O O O Hf Hf O Hf Hf Hf O Hf O Hf O Sc O O Be Be O Be Be O O Be Sc O O Be O O", "tags": "10011010111001110001011000111001110010000001100101111000100010110011111012112111111111122212211122222221211122212221212122211111222121122221112211111111111111111", "positions_angstrom": [[0.318, 1.032, 13.363], [8.084, 5.656, 6.67], [2.458, 1.23, 7.866], [1.544, 0.869, 12.348], [4.073, 6.415, 10.048], [4.621, 7.228, 5.575], [2.374, 3.241, 9.913], [8.967, 0.831, 7.254], [3.699, 8.27, 11.996], [5.983, 8.118, 10.604], [1.794, 3.53, 11.396], [7.81, 8.662, 6.872], [7.625, 8.585, 8.505], [8.715, 5.977, 10.985], [4.195, 4.862, 12.784], [6.658, 9.256, 9.649], [8.011, 5.58, 8.299], [2.859, 3.557, 5.837], [8.404, 7.239, 6.343], [8.979, 6.065, 12.569], [5.014, 1.647, 7.313], [5.048, 6.151, 12.34], [6.456, 5.185, 15.897], [6.356, 9.006, 6.24], [0.539, 3.223, 8.035], [4.599, 8.04, 8.039], [7.039, 1.317, 11.139], [9.268, 3.904, 9.634], [7.912, 1.38, 14.507], [5.016, 5.669, 5.989], [3.93, 6.607, 8.465], [9.212, 7.708, 12.749], [1.184, 7.39, 9.314], [4.746, 3.526, 12.192], [9.648, 1.973, 6.306], [4.716, 5.544, 7.567], [1.112, 0.567, 10.782], [10.43, 6.488, 9.023], [6.643, 5.344, 5.905], [5.637, 10.237, 8.828], [2.336, 6.854, 8.223], [2.965, 3.714, 7.449], [6.07, 1.26, 8.46], [8.381, 2.113, 11.438], [4.739, 7.308, 11.238], [10.417, 3.417, 6.516], [4.815, 8.59, 6.509], [4.944, 8.466, 16.093], [9.85, 0.458, 8.549], [9.77, 9.365, 10.864], [5.16, 9.919, 15.413], [0.252, 3.482, 11.61], [1.064, 7.337, 11.016], [3.967, 4.629, 5.242], [7.546, 1.38, 7.813], [0.984, 8.976, 9.114], [10.463, 8.292, 11.827], [3.644, 0.997, 6.724], [3.87, 9.921, 6.294], [9.304, 4.615, 6.285], [6.038, 1.046, 12.41], [1.226, 3.705, 5.534], [9.153, 5.458, 9.463], [7.905, 5.457, 15.202], [8.76, 9.914, 6.467], [3.258, 1.998, 5.478], [0.136, 10.191, 9.753], [0.848, 8.821, 13.072], [6.136, 2.011, 9.899], [7.814, 5.528, 13.541], [1.619, 8.916, 15.499], [2.073, 2.758, 8.401], [10.012, 9.926, 17.901], [3.316, 9.1, 20.936], [6.271, 1.111, 15.489], [2.038, 6.68, 14.157], [1.563, 7.986, 21.221], [1.719, 7.759, 19.019], [7.371, 0.059, 17.1], [4.811, 2.367, 14.883], [2.487, 4.87, 12.21], [3.162, 3.155, 17.332], [5.102, 2.544, 19.215], [1.915, 0.292, 18.085], [3.376, 1.61, 18.63], [3.461, 6.413, 18.516], [4.895, 0.109, 18.525], [10.314, 0.073, 22.324], [8.563, 4.17, 22.75], [5.062, 4.17, 22.758], [9.404, 9.407, 15.296], [8.565, 1.364, 22.699], [1.566, 9.424, 22.748], [5.164, 5.262, 18.333], [8.905, 4.27, 15.586], [1.91, 5.204, 18.897], [10.313, 9.1, 20.935], [8.562, 9.422, 22.75], [5.063, 6.613, 22.701], [3.315, 5.32, 22.326], [10.311, 1.323, 20.74], [3.316, 0.069, 22.327], [1.56, 6.614, 22.693], [8.515, 5.412, 18.602], [1.56, 1.366, 22.697], [10.377, 1.312, 18.505], [10.457, 5.974, 18.539], [10.141, 1.972, 16.54], [6.814, 0.071, 22.326], [3.316, 3.85, 20.935], [8.562, 2.735, 21.224], [6.196, 2.478, 16.975], [6.81, 3.851, 20.937], [3.315, 1.323, 20.744], [5.064, 9.421, 22.754], [9.674, 0.828, 14.913], [6.808, 6.574, 20.744], [3.388, 5.784, 16.587], [6.811, 9.102, 20.934], [1.483, 2.558, 19.105], [10.313, 6.572, 20.74], [8.562, 7.986, 21.224], [6.812, 5.319, 22.328], [1.353, 8.981, 17.452], [5.077, 7.809, 19.188], [8.391, 8.712, 17.004], [4.245, 7.622, 14.897], [4.766, 4.113, 16.286], [1.566, 4.172, 22.75], [3.315, 6.573, 20.743], [5.067, 1.364, 22.703], [3.74, 8.515, 17.296], [8.565, 6.611, 22.694], [2.803, 8.662, 13.714], [6.82, 6.406, 18.616], [10.315, 3.848, 20.935], [5.064, 7.983, 21.225], [1.565, 2.734, 21.223], [10.314, 5.32, 22.323], [8.57, 2.094, 19.01], [6.668, 1.36, 18.602], [4.014, 4.909, 14.407], [5.063, 2.733, 21.227], [6.812, 1.325, 20.743], [10.451, 7.653, 14.777], [2.398, 2.284, 12.277], [10.42, 5.686, 13.254], [3.341, 6.235, 15.076], [4.623, 9.117, 18.479], [7.427, 10.308, 10.593], [9.408, 3.093, 10.895], [9.857, 3.587, 16.484], [10.446, 7.415, 17.079], [6.307, 7.945, 16.87], [1.426, 5.744, 13.086], [4.377, 1.795, 12.972], [2.826, 0.114, 13.067], [8.49, 6.965, 15.614], [1.764, 3.861, 18.046], [0.32, 4.291, 17.43], [8.21, 8.004, 18.887]]}, "structure_after_r2SCAN": {"cell_angstrom": [10.5, 10.5, 28.0], "elements": "O Si O Si O O O Si O O Si Si O O Si Si O Si O Si O O O O O O Si O O Si Si O Si O O O O O O O O O Si O Si Si Si Si O O O O O O O O Si Si O O O O Si Si O O Si O O O O Si O O Hf O Hf O O O O O O O Hf Hf O Hf O O O O O O O O O O O Hf O Hf O O O Hf Hf O Hf O Hf O O O O Hf O O O O O Hf Hf Hf O Hf O Hf O O O O O Hf Hf O Hf Hf Hf O Hf O Hf O Sc O O Be Be O Be Be O O Be Sc O O Be O O", "tags": "10011010111001110001011000111001110010000001100101111000100010110011111012112111111111122212211122222221211122212221212122211111222121122221112211111111111111111", "positions_angstrom": [[0.54, 0.962, 13.234], [8.084, 5.656, 6.67], [2.458, 1.23, 7.866], [1.718, 0.909, 12.178], [4.13, 6.34, 10.017], [4.621, 7.228, 5.575], [2.418, 3.28, 9.885], [8.967, 0.831, 7.254], [3.77, 8.247, 11.816], [6.077, 8.077, 10.539], [1.861, 3.613, 11.36], [7.81, 8.662, 6.872], [7.625, 8.585, 8.505], [8.774, 5.935, 10.989], [4.352, 4.869, 12.61], [6.68, 9.266, 9.632], [8.011, 5.58, 8.299], [2.859, 3.557, 5.837], [8.404, 7.239, 6.343], [9.128, 6.097, 12.543], [5.014, 1.647, 7.313], [5.23, 6.157, 12.234], [6.84, 5.267, 16.033], [6.356, 9.006, 6.24], [0.539, 3.223, 8.035], [4.599, 8.04, 8.039], [7.17, 1.302, 11.146], [9.294, 3.9, 9.59], [8.358, 1.432, 14.294], [5.016, 5.669, 5.989], [3.93, 6.607, 8.465], [9.312, 7.737, 12.674], [1.186, 7.39, 9.292], [4.844, 3.544, 11.945], [9.648, 1.973, 6.306], [4.716, 5.544, 7.567], [1.248, 0.67, 10.621], [10.43, 6.488, 9.023], [6.643, 5.344, 5.905], [5.637, 10.237, 8.828], [2.336, 6.854, 8.223], [2.965, 3.714, 7.449], [6.07, 1.26, 8.46], [8.529, 2.077, 11.352], [4.835, 7.275, 11.14], [10.417, 3.417, 6.516], [4.815, 8.59, 6.509], [5.227, 8.563, 15.781], [9.85, 0.458, 8.549], [9.892, 9.49, 10.922], [5.375, 10.016, 15.079], [0.317, 3.606, 11.578], [1.108, 7.329, 10.972], [3.967, 4.629, 5.242], [7.546, 1.38, 7.813], [0.984, 8.976, 9.114], [10.571, 8.332, 11.799], [3.644, 0.997, 6.724], [3.87, 9.921, 6.294], [9.304, 4.615, 6.285], [6.292, 1.102, 12.554], [1.226, 3.705, 5.534], [9.166, 5.455, 9.449], [8.234, 5.42, 15.184], [8.76, 9.914, 6.467], [3.258, 1.998, 5.478], [0.199, 10.239, 9.723], [1.046, 8.783, 12.996], [6.168, 1.949, 9.95], [8.004, 5.523, 13.547], [1.956, 9.133, 15.306], [2.073, 2.758, 8.401], [10.383, 9.932, 17.582], [3.753, 9.067, 20.64], [6.582, 1.162, 15.005], [2.289, 6.716, 14.084], [2.001, 7.953, 20.925], [2.125, 7.741, 18.789], [7.73, 0.125, 16.713], [5.042, 2.446, 14.613], [2.625, 4.929, 12.131], [3.551, 3.149, 17.065], [5.524, 2.534, 18.905], [2.293, 0.271, 17.947], [3.806, 1.58, 18.355], [3.876, 6.409, 18.299], [5.335, 0.1, 18.226], [10.751, 0.04, 22.028], [9.0, 4.137, 22.454], [5.499, 4.137, 22.462], [9.667, 9.295, 15.068], [9.003, 1.331, 22.403], [2.003, 9.391, 22.452], [5.511, 5.227, 18.262], [9.195, 4.187, 15.465], [2.321, 5.178, 18.66], [10.75, 9.067, 20.639], [9.0, 9.389, 22.454], [5.5, 6.58, 22.404], [3.752, 5.287, 22.03], [10.748, 1.29, 20.444], [3.753, 0.036, 22.031], [1.998, 6.581, 22.397], [8.963, 5.336, 18.376], [1.997, 1.333, 22.401], [10.814, 1.284, 18.259], [10.898, 5.944, 18.269], [10.582, 1.975, 16.331], [7.251, 0.038, 22.03], [3.753, 3.817, 20.639], [8.999, 2.702, 20.928], [6.513, 2.466, 16.59], [7.247, 3.818, 20.641], [3.753, 1.29, 20.448], [5.501, 9.388, 22.458], [10.009, 0.731, 14.838], [7.246, 6.541, 20.448], [3.805, 5.812, 16.385], [7.248, 9.069, 20.638], [1.91, 2.565, 18.821], [10.75, 6.539, 20.444], [9.0, 7.953, 20.928], [7.249, 5.286, 22.032], [1.749, 8.989, 17.242], [5.516, 7.804, 18.881], [8.625, 8.756, 16.744], [4.52, 7.664, 14.636], [5.078, 4.086, 16.052], [2.004, 4.139, 22.454], [3.752, 6.54, 20.447], [5.504, 1.331, 22.406], [4.091, 8.573, 17.037], [9.002, 6.578, 22.398], [3.02, 8.739, 13.568], [7.242, 6.268, 18.27], [10.752, 3.815, 20.639], [5.501, 7.95, 20.929], [2.002, 2.701, 20.927], [10.752, 5.287, 22.027], [8.983, 2.076, 18.714], [7.082, 1.406, 18.23], [4.276, 4.911, 14.232], [5.5, 2.7, 20.931], [7.249, 1.292, 20.446], [10.762, 7.578, 14.696], [2.472, 2.374, 12.238], [10.608, 5.791, 13.23], [3.653, 6.272, 14.895], [5.08, 9.104, 18.173], [7.449, 10.273, 10.622], [9.499, 3.13, 10.856], [10.268, 3.555, 16.262], [11.012, 7.334, 16.785], [6.612, 8.094, 16.508], [1.62, 5.823, 13.023], [4.495, 1.844, 12.783], [3.047, 0.145, 12.768], [8.847, 6.894, 15.606], [2.17, 3.856, 17.787], [0.772, 4.306, 17.117], [8.594, 7.939, 18.57]]}, "run_times": ["melt and quench of 2 cells with the learned potential PET-MAD, 64 runs (161 atoms): 1,920 to 4,810 s each on 4 vCPUs (AMD EPYC, Intel Xeon).", "r²SCAN relaxation, 128 runs (161 atoms): 111 to 1,269 s each on 16 vCPUs (AMD EPYC, Intel Xeon).", "HSE06 single point, 4 runs (161 atoms): 605 to 812 s each on 16 vCPUs (AMD EPYC, Intel Xeon)."]}